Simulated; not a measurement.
{"material": "GaN, as a (0001) film at +3% biaxial strain", "series": ["Wurtzites, in a cell of 48 formula units, as a film at +3% strain: the host changes", "GaN, in a cell of 48 formula units, as a film: the strain changes"], "method": "Plane-wave PAW DFT in our DFT code, with static nuclei, in a neutral periodic cell of 48 formula units, Ga48N48. Structures were searched with the learned potential PET-MAD, which also proposed the steps, and relaxed on r²SCAN+rVV10's forces at the k-point (¼, ¼, ¼). Values in r²SCAN, PBEsol and LDA are each relaxed again in that functional, on its own lattice, and HSE06's are single points on the r²SCAN+rVV10 structures. Energies, gaps and charges are taken on four k-points that include Γ, after a search for lower electronic states, which also tries spin in the main method, and in the others if the gap is narrow. A gap is between the last filled and the first empty level there, a defect's included. The smooth cutoff is centred at 570 eV, or 510 eV in HSE06. The film is a bulk cell with no surfaces, whose plane is held at this strain from the same composition's stress-free wurtzite phase (positive is tensile). Its height is free. The RPA (with screening to 400 eV) and G₀W₀ are single points on r²SCAN's orbitals, with the r²SCAN+rVV10 structures folded back to their small cells (8×8×5 k-points for 4 atoms). Coordinations are Hoppe's effective ones, with their weighted bond lengths. The layered structure is the wurtzite's own cell, relaxed with each column's mean buckling held at zero, so it needn't be a minimum. Two cells' levels are lined up by the mean electrostatic potential at their N atoms. There is no vibrational, surface or interface energy.", "known_errors": ["The checks against measurements give mean differences, for r²SCAN+rVV10 unless another method is named. Our marks were set beforehand. A value's is in brackets, and changes between compositions or stresses have to be within 50% of their size, with 80% going the right way.", "The lattice constant a, against AlScN and GaScN films: 0.8% off on 13 values (mark 1%); the changes are 31% off; 9 of 9 go the right way. This met our marks.", "The ratio c/a, against AlScN, AlBN, GaScN and ZnMgO films: 0.9% off on 20 values (mark 1.5%); the changes are 33% off; 12 of 12 go the right way. This met our marks.", "The HSE06 gap, against AlScN, AlBN, AlYN and ZnMgO films: 12% off on 13 values (mark 10%); the changes are 39% off; 7 of 8 go the right way. This missed our marks.", "The dopant's share past which rock salt is lower than wurtzite, against where it first appears in films: 33% off on 4 values (mark 25%). This missed our marks. It's 49% against 35 to 40% in AlScN, 37% against 58% in ZnMgO, and 19% against 30% in AlCrN.", "Other dopants weren't checked, nor the effects of vacancies or strain.", "VASP's r²SCAN+rVV10 differs by 1% on 7 energies (of 339 meV per formula unit on average).", "In undoped crystals, on 33 energies (of 350 meV per formula unit on average), the differences from the RPA are 3% for r²SCAN+rVV10, 5% for r²SCAN, 9% for PBEsol, 6% for LDA and 4% for HSE06.", "A doped cell's stress-free phases are searched twice, the second time harder. So a lower form may remain.", "Another quasi-random arrangement of the dopants changed 36 energies between phases by 5% on average, and 27 meV per formula unit at most."], "energy_over_the_wurtzite_phase_meV_per_formula_unit": {"layered hexagonal (held flat)": {"r²SCAN+rVV10": 440.9, "r²SCAN": 444.0, "PBEsol": 421.0, "LDA": 438.9, "HSE06": 448.9, "RPA@r²SCAN": 447.3, "methods_agree_on_the_sign": "yes"}}, "lowest_of_these": {"r²SCAN+rVV10": "wurtzite", "r²SCAN": "wurtzite", "PBEsol": "wurtzite", "LDA": "wurtzite", "HSE06": "wurtzite", "RPA@r²SCAN": "wurtzite"}, "changes": {"from": "GaN, as a (0001) film at 0% biaxial strain", "the layered hexagonal (held flat) phase's energy over the wurtzite phase's, in meV per formula unit": {"r²SCAN+rVV10": -145.4, "r²SCAN": -133.3, "PBEsol": -138.0, "LDA": -148.5, "HSE06": -135.2, "RPA@r²SCAN": -150.4, "methods_agree_on_the_sign": "yes"}, "the wurtzite phase's gap, in eV": {"r²SCAN+rVV10": -0.39, "r²SCAN": -0.39, "PBEsol": -0.37, "LDA": -0.37, "HSE06": -0.41, "G₀W₀@r²SCAN": -0.48, "methods_agree_on_the_sign": "yes"}, "the wurtzite phase's last filled and first empty levels, in eV": {"HSE06": [0.12, -0.29]}}, "phases": {"wurtzite": {"search": "PET-MAD relaxed 1 start, of which 1 kept this phase, and r²SCAN+rVV10 refined 1.", "r²SCAN+rVV10": {"a_A": 3.272, "c_A": 5.1, "c_over_a": 1.559, "mean_u": 0.3837, "least_and_most_buckling_of_a_column_A": [0.59, 0.59], "volume_per_cation_site_A3": 23.64, "by_element": {"Ga": {"coordination": 4.0, "bond_A": 1.974, "bader_charge_e": 1.66}, "N": {"coordination": 4.0, "bond_A": 1.974, "bader_charge_e": -1.66}}, "mean_stress_in_the_plane_GPa": 12.1}, "r²SCAN": {"a_A": 3.279, "c_A": 5.11}, "PBEsol": {"a_A": 3.278, "c_A": 5.111}, "LDA": {"a_A": 3.247, "c_A": 5.066}, "gap_eV": {"r²SCAN+rVV10": 1.98, "r²SCAN": 1.97, "PBEsol": 1.52, "LDA": 1.76, "HSE06": 2.85, "G₀W₀@r²SCAN": 3.12}}, "layered hexagonal (held flat)": {"r²SCAN+rVV10": {"a_A": 3.272, "c_A": 4.775, "c_over_a": 1.459, "mean_u": 0.5, "least_and_most_buckling_of_a_column_A": [0.0, 0.0], "volume_per_cation_site_A3": 22.14, "by_element": {"Ga": {"coordination": 3.3, "bond_A": 1.907, "bader_charge_e": 1.71}, "N": {"coordination": 3.3, "bond_A": 1.907, "bader_charge_e": -1.71}}, "mean_stress_in_the_plane_GPa": -3.8}, "r²SCAN": {"a_A": 3.279, "c_A": 4.811}, "PBEsol": {"a_A": 3.278, "c_A": 4.796}, "LDA": {"a_A": 3.247, "c_A": 4.749}, "gap_eV": {"r²SCAN+rVV10": 1.99, "r²SCAN": 1.94, "PBEsol": 1.49, "LDA": 1.78, "HSE06": 2.84}, "last_filled_and_first_empty_levels'_shifts_from_the_wurtzite_phase_eV": {"HSE06": [0.35, 0.34]}}}, "r²SCAN+rVV10_structure_of_the_wurtzite_phase": {"cell_A": [[9.816, 0.0, 0.0], [0.0, 11.335, 0.0], [0.0, 0.0, 10.199]], "fractional_positions": {"Ga": "0.0000 0.0000 0.0000; 0.1667 0.2500 0.0000; 0.0000 0.1667 0.2500; 0.1666 0.4167 0.2500; 0.0000 0.0000 0.5000; 0.1667 0.2500 0.5000; 0.0000 0.1667 0.7500; 0.1666 0.4167 0.7500; 0.0000 0.5000 0.0000; 0.1667 0.7500 0.0000; 0.0000 0.6667 0.2500; 0.1666 0.9167 0.2500; 0.0000 0.5000 0.5000; 0.1667 0.7500 0.5000; 0.0000 0.6667 0.7500; 0.1666 0.9167 0.7500; 0.3334 0.0000 0.0000; 0.5000 0.2500 0.0000; 0.3333 0.1667 0.2500; 0.5000 0.4167 0.2500; 0.3334 0.0000 0.5000; 0.5000 0.2500 0.5000; 0.3333 0.1667 0.7500; 0.5000 0.4167 0.7500; 0.3334 0.5000 0.0000; 0.5000 0.7500 0.0000; 0.3333 0.6667 0.2500; 0.5000 0.9167 0.2500; 0.3334 0.5000 0.5000; 0.5000 0.7500 0.5000; 0.3333 0.6667 0.7500; 0.5000 0.9167 0.7500; 0.6667 0.0000 0.0000; 0.8334 0.2500 0.0000; 0.6666 0.1667 0.2500; 0.8333 0.4167 0.2500; 0.6667 0.0000 0.5000; 0.8334 0.2500 0.5000; 0.6666 0.1667 0.7500; 0.8333 0.4167 0.7500; 0.6667 0.5000 0.0000; 0.8334 0.7500 0.0000; 0.6666 0.6667 0.2500; 0.8333 0.9167 0.2500; 0.6667 0.5000 0.5000; 0.8334 0.7500 0.5000; 0.6666 0.6667 0.7500; 0.8333 0.9167 0.7500", "N": "0.0000 0.0000 0.1919; 0.1667 0.2500 0.1919; 0.0000 0.1666 0.4419; 0.1666 0.4167 0.4419; 0.0000 0.0000 0.6919; 0.1667 0.2500 0.6919; 0.0000 0.1666 0.9419; 0.1666 0.4167 0.9419; 0.0000 0.5000 0.1919; 0.1667 0.7500 0.1919; 0.0000 0.6666 0.4418; 0.1666 0.9166 0.4419; 0.0000 0.5000 0.6919; 0.1667 0.7500 0.6919; 0.9999 0.6666 0.9419; 0.1666 0.9167 0.9419; 0.3334 0.0000 0.1919; 0.5000 0.2500 0.1919; 0.3333 0.1667 0.4419; 0.4999 0.4167 0.4419; 0.3333 0.0000 0.6918; 0.5000 0.2500 0.6919; 0.3333 0.1667 0.9419; 0.5000 0.4167 0.9418; 0.3333 0.5000 0.1919; 0.5000 0.7500 0.1919; 0.3333 0.6667 0.4419; 0.5000 0.9167 0.4419; 0.3333 0.5000 0.6919; 0.5000 0.7500 0.6919; 0.3333 0.6667 0.9419; 0.5000 0.9167 0.9418; 0.6667 0.0000 0.1919; 0.8333 0.2500 0.1919; 0.6666 0.1667 0.4419; 0.8333 0.4166 0.4419; 0.6667 0.0000 0.6919; 0.8334 0.2500 0.6919; 0.6666 0.1666 0.9419; 0.8333 0.4166 0.9419; 0.6667 0.5000 0.1919; 0.8333 0.7500 0.1919; 0.6666 0.6666 0.4419; 0.8333 0.9166 0.4419; 0.6667 0.5000 0.6919; 0.8333 0.7500 0.6919; 0.6666 0.6666 0.9419; 0.8333 0.9166 0.9419"}}, "run_times": ["one phase's search with PET-MAD, and its r²SCAN+rVV10 relaxations in our DFT code (96 atoms): 48 s on 4 vCPUs (AMD EPYC).", "one phase's r²SCAN+rVV10 relaxations in our DFT code as a clamped film, with starts and steps from PET-MAD (96 atoms): 53 s on 4 vCPUs (AMD EPYC).", "one route's r²SCAN+rVV10 relaxations and elastic bands in our DFT code, with starts and steps from PET-MAD (96 atoms): 751 s on 4 vCPUs (AMD EPYC).", "r²SCAN+rVV10 single points in our DFT code, with a search for lower electronic states and Bader charges (96 atoms): 199 s on 16 vCPUs (AMD EPYC).", "the phases, bands and saddle relaxed again in r²SCAN, in our DFT code, with steps from PET-MAD (96 atoms): 792 s on 8 vCPUs (AMD EPYC).", "r²SCAN single points in our DFT code, with a search for lower electronic states (96 atoms): 55 s on 16 vCPUs (AMD EPYC).", "the phases, bands and saddle relaxed again in PBEsol, in our DFT code, with steps from PET-MAD (96 atoms): 483 s on 8 vCPUs (AMD EPYC).", "PBEsol single points in our DFT code, with a search for lower electronic states (96 atoms): 47 s on 16 vCPUs (AMD EPYC).", "the phases, bands and saddle relaxed again in LDA, in our DFT code, with steps from PET-MAD (96 atoms): 341 s on 8 vCPUs (AMD EPYC).", "LDA single points in our DFT code, with a search for lower electronic states (96 atoms): 42 s on 16 vCPUs (AMD EPYC).", "HSE06 single points in our DFT code, with a search for lower electronic states (96 atoms): 30 s on one H100.", "single point with r²SCAN, then the RPA, in our DFT code, 3 runs (4 atoms): 11 to 18 s each on one H200.", "single point with r²SCAN, then GW, in our DFT code (4 atoms): 14 s on one H200."]}